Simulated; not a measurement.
{"formula": "MgPt3Cu2", "space_group": "Cmmm", "property": "Bader charges", "method": {"name": "r²SCAN, with Bader's analysis of the density", "program": "our DFT code", "known_error": "In our tests on over 100 crystals, our DFT code's and VASP's mean charges of an element differed by 0.01 e in the median, and by about 0.3 e at most, in perchlorates, where our DFT code's match a calculation with all the electrons."}, "notes": ["Sites are numbered by element in the order of the structure's list, and are given only where an element's atoms differ by 0.05 e or more.", "A Bader charge is not an oxidation state: in a salt it's usually smaller, and in an alloy it also counts how the atoms share the space.", "Our own script averages the atoms' charges, and gives any maximum of the density on a bond between two like atoms of a non-metal or metalloid to those atoms.", "Electrons between the atoms, as in an electride, count as an atom's unless the density has a maximum there.", "The values leave out spin–orbit coupling."], "values": {"mean_charges_e": {"Mg": 1.63, "Pt": -0.77, "Cu": 0.34}, "charges_of_unlike_sites_e": {"Pt1": -0.69, "Pt2": -0.82, "Cu1": 0.17, "Cu2": 0.4, "Cu3": 0.4}, "mean_basin_volumes_Å3": {"Mg": 5.0, "Pt": 19.5, "Cu": 10.6}}, "structure": {"cell": {"a": 3.97, "b": 11.833, "c": 7.196}, "sites": [["Mg", "4i", 0, 0.1594, 0], ["Pt", "4k", 0, 0, 0.263], ["Pt", "8n", 0, 0.3345, 0.2557], ["Cu", "2b", 0.5, 0, 0], ["Cu", "2c", 0.5, 0, 0.5], ["Cu", "4j", 0, 0.1705, 0.5]], "relaxed_in": "r²SCAN", "starting_structure": "a calculated one from the Alexandria database"}, "ground_state": {"method": "r²SCAN", "program": "our DFT code", "energy_above_hull_meV_per_atom": 30, "magnetic_order": "none"}, "run_times": {"this_property": ["Our DFT code, r²SCAN single point with Bader charges (12 atoms, 540 k-points): 18 s on 16 vCPUs (AMD EPYC)."]}}